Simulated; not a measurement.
{"formula": "ZnSb", "space_group": "Pbca", "property": "effective masses", "method": {"name": "r²SCAN without spin–orbit coupling or phonons, as the bare bands' conductivity masses, averaged over each edge's carriers at 300 K", "program": "The DFT code and BoltzTraP2 26.3.1"}, "notes": ["A carrier's mass is the harmonic mean over directions.", "The distance to the next band is the least at one k-point, among the states within 0.1 eV of the edge.", "Spin–orbit coupling on its heavy atoms can change the masses markedly.", "Coordinates of k are in the reciprocal axes of the conventional cell."], "caution": "Some of these results are doubtful; see the notes after them.", "structure": {"cell": {"a": 6.218, "b": 7.732, "c": 8.136}, "sites": [["Zn", "8c", 0.0366, 0.1041, 0.1267], ["Sb", "8c", 0.1416, 0.5832, 0.8913]], "relaxed_in": "r²SCAN", "starting_structure": "a measured one from the Crystallography Open Database"}, "values": {"electron_mass_mₑ": 0.16, "electron_masses_by_direction_mₑ": {"along c": 0.15, "along b": 0.15, "along a": 0.18}, "electron_density_of_states_mass_mₑ": 0.61, "effective_density_of_conduction_states_at_300_K_per_cm3": 1.2e+19, "conduction_bottom_at": "near k = (0, 0, 0.4)", "distance_to_the_next_conduction_band_eV": 0.19, "hole_mass_mₑ": 0.21, "hole_masses_by_direction_mₑ": {"along c": 0.12, "along a": 0.25, "along b": 0.51}, "hole_density_of_states_mass_mₑ": 0.38, "effective_density_of_valence_states_at_300_K_per_cm3": 5.9e+18, "valence_top_at": "near k = (0.43, 0, 0)", "distance_to_the_next_valence_band_eV": 0.0}, "measured": ["Measured: electron mass 0.15 m_e (density-of-states).", "Measured: electron mass 0.15 m_e (300 K).", "Measured: hole mass 0.53 m_e (orthorhombic)."], "ground_state": {"method": "r²SCAN", "program": "dft", "energy_above_hull_meV_per_atom": 1, "magnetic_order": "none"}, "notes_on_the_results": {"notes": ["The gap of these bands, 0.36 eV, is well under HSE06's with spin–orbit coupling, 0.60, so a light band's mass is probably too light.", "The remaining notes are on the crystal's structure and ground state.", "In r²SCAN, a gap as narrow as this crystal's is often half the real one, or less."], "on_the_method": {"known_error": "These bands' gap is far from HSE06's, which our tests don't cover, and a light band's mass can then be off by a factor of two or more."}}, "run_times": {"this_property": ["r²SCAN single point with band energies, 6 runs (16 atoms, 72 k-points): from 10 s (bands at 39 k-points) to 29 s (bands at 320 k-points) on 16 vCPUs, summing to 2.2 min.", "r²SCAN single point with band energies (16 atoms, 72 k-points, bands at 2 k-points): 16 s on 4 vCPUs (AMD EPYC).", "BoltzTraP2, band interpolation and Boltzmann transport (16 atoms, 6 bands, 736 irreducible k-points): 17 s on 4 vCPUs (AMD EPYC).", "Together these used 38 vCPU-minutes."]}}